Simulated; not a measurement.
{"formula": "CaZrO3", "space_group": "Pnma", "property": "Raman spectrum", "method": {"name": "harmonic modes at Γ, from force constants, Born charges and Raman tensors by perturbation theory in r²SCAN, with Placzek's formula for a powder's areas at 532 nm and 300 K, off resonance", "program": "The DFT code, with our own scripts for the modes, their symmetries and their areas", "known_error": "In our tests on 40 insulators, half of 110 measured Raman lines were met within 1.4%, and nine in ten within 7%; the line of largest area was the one that is measured strongest in 8 of 10 crystals (whose spectra we took from memory), and no efficiency was set against a measured one."}, "notes": ["Strongest means of largest area. Widths aren't calculated, and a narrow line may stand taller.", "The remaining notes are on the crystal's structure and ground state.", "The gap in r²SCAN is typically 20 to 30% too narrow, by our tests."], "caution": "Some of these results are doubtful; see the notes after them.", "structure": {"cell": {"a": 5.77, "b": 8.013, "c": 5.579}, "sites": [["Ca", "4c", 0.0516, 0.25, 0.4861], ["Zr", "4a", 0, 0, 0], ["O", "4c", 0.4583, 0.25, 0.6079], ["O", "8d", 0.2002, 0.5573, 0.6976]], "relaxed_in": "r²SCAN", "starting_structure": "a measured one from the Crystallography Open Database"}, "values": {"lines_allowed_by_symmetry": 24, "strongest_line_cm-1": 435, "strongest_line_percent_of_area": 15, "strongest_line_efficiency_1e-9_per_cm_per_sr": 41, "total_efficiency_1e-9_per_cm_per_sr": 280, "lines": [{"frequency_cm-1": 214, "symmetry": "B2g", "area_percent_of_strongest": 66, "kinetic_energy_and_motion": "Ca 53%, O 47%"}, {"frequency_cm-1": 263, "symmetry": "Ag", "area_percent_of_strongest": 84, "kinetic_energy_and_motion": "Ca 73%, O 27%"}, {"frequency_cm-1": 292, "symmetry": "Ag", "area_percent_of_strongest": 51, "kinetic_energy_and_motion": "O 99%"}, {"frequency_cm-1": 366, "symmetry": "Ag", "area_percent_of_strongest": 77, "kinetic_energy_and_motion": "O 97%"}, {"frequency_cm-1": 435, "symmetry": "Ag", "area_percent_of_strongest": 100, "kinetic_energy_and_motion": "O 100%"}, {"frequency_cm-1": 536, "symmetry": "B3g", "area_percent_of_strongest": 86, "kinetic_energy_and_motion": "O 100%; stretches Zr–O"}, {"frequency_cm-1": 542, "symmetry": "B1g", "area_percent_of_strongest": 32, "kinetic_energy_and_motion": "O 100%; stretches Zr–O"}, {"frequency_cm-1": 550, "symmetry": "Ag", "area_percent_of_strongest": 43, "kinetic_energy_and_motion": "O 100%; stretches Zr–O"}, {"frequency_cm-1": 769, "symmetry": "B3g", "area_percent_of_strongest": "<1", "kinetic_energy_and_motion": "O 100%; stretches Zr–O"}], "other_lines_cm-1": [140, 160, 174, 186, 192, 228, 243], "optical_modes_by_where_symmetry_allows_them": {"Raman": "7Ag + 5B1g + 7B2g + 5B3g", "infrared": "9B1u + 7B2u + 9B3u", "neither Raman nor infrared": "8Au"}, "mean_electronic_permittivity": 4.27}, "ground_state": {"method": "r²SCAN", "program": "dft", "energy_above_hull_meV_per_atom": 0, "magnetic_order": "none"}, "notes_on_the_results": {"notes": ["Of the 24 lines, 9 are described in full, and 8 of the highest aren't listed at all. What is described has about 80% of the area, and takes in the 8 strongest.", "This crystal's measured lines, matched by symmetry and order, are as quoted by Guennou et al. (arXiv:1006.4423).", "The line at 536 cm⁻¹ is 86% as strong as the strongest, so a small error could make them change places.", "A separate calculation of its harmonic spectrum, by frozen waves, found no imaginary mode at its own wavevectors.", "The remaining notes are on the crystal's structure and ground state.", "Learned potentials relaxed some other structures of this formula and put them higher, and DFT didn't calculate them, so one may still be lower."]}, "run_times": {"this_property": ["r²SCAN DFPT Γ-point phonons, permittivity and Born charges with their ground state (20 atoms, 36 k-points, 144-point k-mesh for the field's response in a reduced basis): 3.0 min on 16 vCPUs (AMD EPYC).", "r²SCAN DFPT Raman tensors and χ⁽²⁾ with their ground state (20 atoms, 18 k-points, 144-point k-mesh for the field's response in a reduced basis): 17 min on 16 vCPUs (AMD EPYC).", "Together these used 5.4 vCPU-hours."]}}